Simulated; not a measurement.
{"formula": "Te2I", "space_group": "Pnma", "property": "effective masses", "method": {"name": "r²SCAN+rVV10 without spin–orbit coupling or phonons, as the bare bands' conductivity masses, averaged over each edge's carriers at 300 K", "program": "The DFT code and BoltzTraP2 26.3.1", "known_error": "In our tests against HSE06 with spin–orbit coupling, r²SCAN's mean masses were 8% off for the electrons of 12 semiconductors and 13% off for the holes of nine, which were mostly too light."}, "notes": ["A carrier's mass is the harmonic mean over directions.", "The distance to the next band is the least at one k-point, among the states within 0.1 eV of the edge.", "Spin–orbit coupling on its heavy atoms can change the masses markedly.", "The remaining notes are on the crystal's structure and ground state.", "With spin–orbit coupling a gap in r²SCAN+rVV10 is usually too narrow, so it needn't be nearer the real one than the gap without."], "caution": "The crystal's structure or ground state is in some doubt; see the notes after the results.", "structure": {"cell": {"a": 15.577, "b": 4.129, "c": 13.833}, "sites": [["Te", "4c", 0.075, 0.25, 0.2311], ["Te", "4c", 0.2222, 0.25, 0.5567], ["Te", "4c", 0.3157, 0.25, 0.1939], ["Te", "4c", 0.4105, 0.25, 0.5859], ["I", "4c", 0.1563, 0.25, 0.864], ["I", "4c", 0.4462, 0.25, 0.8952]], "relaxed_in": "r²SCAN+rVV10", "starting_structure": "a measured one from the Crystallography Open Database"}, "values": {"electron_mass_mₑ": 0.27, "electron_masses_by_direction_mₑ": {"along b": 0.12, "along c": 0.42, "along a": 1.4}, "electron_density_of_states_mass_mₑ": 0.36, "effective_density_of_conduction_states_at_300_K_per_cm3": 5.4e+18, "conduction_bottom_at": "Γ", "distance_to_the_next_conduction_band_eV": 0.03, "hole_mass_mₑ": 0.53, "hole_masses_by_direction_mₑ": {"along a": 0.37, "along b": 0.48, "along c": 1.3}, "hole_density_of_states_mass_mₑ": 0.89, "effective_density_of_valence_states_at_300_K_per_cm3": 2.1e+19, "valence_top_at": "Γ", "distance_to_the_next_valence_band_eV": 0.0}, "ground_state": {"method": "r²SCAN+rVV10", "program": "dft", "energy_above_hull_meV_per_atom": 0, "magnetic_order": "none"}, "notes_on_the_results": {"notes": ["The remaining notes are on the crystal's structure and ground state.", "The ground state's band edges weren't searched for again with spin–orbit coupling, so its gap with that may be too wide.", "At its size, the gap in r²SCAN+rVV10 is typically 20 to 40% too narrow, by our tests, and can be under half the real one."]}, "run_times": {"this_property": ["r²SCAN+rVV10 single point with band energies, 6 runs (24 atoms, 28 k-points): from 30 s (bands at 20 k-points) to 4.7 min (bands at 320 k-points) on 16 vCPUs (Intel Xeon), summing to 16 min.", "BoltzTraP2, band interpolation and Boltzmann transport (24 atoms, 8 bands, 588 irreducible k-points): 6 s on 4 vCPUs (AMD EPYC).", "Together these used 4.2 vCPU-hours."]}}